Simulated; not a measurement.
{"formula": "La2CoAgZn", "space_group": "P4/mmm", "property": "magnetic ground state among collinear orders", "method": {"name": "r²SCAN", "program": "dft", "known_error": "On metals of V to Ni other than oxides and halides in our tests, it told rightly whether a magnet has a net moment or is an antiferromagnet in 82 of 96, made strong magnets' net moments 14% too large on average, and gave moments to 13 of 22 that have no magnetic order. Its competing phases and elements may have used any of our builds. Put on one zero, their energies agreed within 0.13 meV per atom in nine of ten, but about one magnetic run in fifty ended in another state."}, "notes": ["r²SCAN puts the magnetic metals Cr, Fe and Co too low in energy beside many of their compounds, so one that has been made can seem unstable, most of all where that element is among its competing phases."], "structure": {"cell": {"a": 5.182, "c": 4.662}, "sites": [["La", "2e", 0, 0.5, 0.5], ["Co", "1b", 0, 0, 0.5], ["Ag", "1c", 0.5, 0.5, 0], ["Zn", "1a", 0, 0, 0]], "relaxed_in": "r²SCAN", "starting_structure": "a calculated one from the Alexandria database"}, "values": {"magnetic_order": "none", "kind_of_order_is_decided_in_this_method": true, "net_moment_μB_per_formula_unit": 0.0}, "ground_state": {"method": "r²SCAN", "program": "dft", "energy_above_hull_meV_per_atom": 106}, "notes_on_the_results": {"notes": ["No lower state came from starting with parallel spins."]}}